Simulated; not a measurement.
{"formula": "BP", "space_group": "F-43m", "property": "a dopant's or impurity's charge states, levels and formation energy", "of": {"defect": "interstitial Pt"}, "series": ["Guests between the atoms in BP (F-43m)", "Pt between the atoms in different crystals"], "results": {"r²SCAN": {"method": {"name": "r²SCAN supercell at one k-point, searched from several starting structures in PBEsol, corrected for its size, and set against HSE06's band edges, with the energies of the states that are stable or nearly so from a larger supercell of 128 atoms at four k-points", "program": "VASP 6.6.1 for the supercells and the alignment of the band edges, and our DFT code for the host's permittivities, gap in HSE06 and competing phases, with our own scripts for the search, the relaxations and the size correction", "known_error": "As it's run here, against 10 measured levels of interstitials (all in Si or Ge), this method was 0.08 eV off on average, or 7% of the gap (18% at worst), where guessing mid-gap is 27% off. Any that it didn't find in the gap (2) count as at its edge. That passed our mark. As it's run here, against 33 measured levels of 4d and 5d metals on a site (21 in Si or Ge), this method was 0.18 eV off on average, or 14% of the gap (35% at worst), and mostly too high, where guessing mid-gap is 26% off. Any that it didn't find in the gap (5) count as at its edge. That passed our mark. The tests of the method as it's run here weren't blind: the calculation, and our rules for which values count, were refined after results on those cases had been seen, though nothing was fitted to them. Formation energies were checked only for 8 interstitial 3d metals in Si, and were 0.43 eV (16%) from measured ones on average, and mostly too low.", "formation_energies": "They are VASP's, all lowered by 0.03 eV, which is our DFT code's difference from it on single points at a charge of 0, each with its own elements. That is because VASP's PAW files here are lighter."}, "values": {"host_band_gap_in_HSE06_eV": 1.96, "stable_charges": [2, 1, 0], "further_charges_may_be_stable": true, "transition_levels": [{"charges": "+2/+1", "above_valence_band_eV": 0.19, "below_conduction_band_eV": 1.77}, {"charges": "+1/0", "above_valence_band_eV": 0.53, "below_conduction_band_eV": 1.43}], "formation_energy_with_fermi_level_at_valence_band_top_eV": {"+2": 6.92, "+1": 7.11, "0": 7.64}, "formation_energy_with_fermi_level_in_mid_gap_eV": 7.64, "growth_for_these_energies": {"favours_the_defect": "most", "chemical_potentials_from_elements_at_0_K_eV": {"Pt": -0.97}, "in_equilibrium_with": ["solid B₆P from the Materials Project", "solid PtP₂ from the Materials Project"]}, "unpaired_electrons": {"+2": 0, "+1": 1, "0": 0}, "capture_of_a_carrier": {"check_of_the_relaxation_energy": {"method": "r²SCAN in VASP, on its own structures, corrected for each cell's size", "in_the_first_supercell_at_one_k_point_eV": 0.36, "in_128_atoms_with_four_k_points_eV": 0.13, "note": "If the defect's level is nearly degenerate, those four can hide a real Jahn–Teller distortion, and that cell's value may itself be too low."}, "doubt": "In r²SCAN a larger supercell with four k-points makes the relaxation energy 64% lower. If the defect's level is nearly degenerate, those four can hide a real Jahn–Teller distortion, and that cell's value may itself be too low. Neither cell's value is known to be right. This capture's own is the first cell's, so it and the distance, Huang–Rhys factor, barrier and emission that go with it can't be trusted. The zero-phonon line doesn't depend on it.", "charge_before": 1, "captures": "electron", "zero_phonon_line_eV": 1.43, "relaxation_energy_eV": 0.36, "mean_phonon_energy_meV": 38, "huang_rhys_factor": null, "classical_barrier_to_nonradiative_capture_eV": null, "emission_peak_if_radiative_eV": null, "emission_width_at_300_K_eV": null}}, "bader_charges": {"method": "Bader's partition of r²SCAN's density in our DFT code, on VASP's structures and spins, in units of e. They are usually much smaller than formal charges.", "by_the_cell's_charge": {"+2": {"guest": -0.56, "nearest_neighbours": [{"element": "B", "count": 3, "mean_charge": 0.43, "in_the_perfect_crystal": 0.67}, {"element": "P", "count": 3, "mean_charge": -0.51, "in_the_perfect_crystal": -0.67}]}, "+1": {"guest": -0.53, "nearest_neighbours": [{"element": "B", "count": 3, "mean_charge": 0.48, "in_the_perfect_crystal": 0.67}, {"element": "P", "count": 3, "mean_charge": -0.53, "in_the_perfect_crystal": -0.67}]}, "0": {"guest": -0.6, "nearest_neighbours": [{"element": "B", "count": 3, "mean_charge": 0.6, "in_the_perfect_crystal": 0.67}, {"element": "P", "count": 3, "mean_charge": -0.57, "in_the_perfect_crystal": -0.67}]}}}, "second_code": {"method": "Our DFT code repeated the stable states in r²SCAN as single points on VASP's structures and spins, with its own PAW files and its own energies of the elements. It then searched each for a lower electronic state, with the spin free and the atoms held. The structures, the band edges, any change in a larger supercell and any hydrogen-like estimate are taken from the first calculation, so those aren't checked.", "levels_above_valence_band": {"(+2/+1)": {"VASP_eV": 0.19, "dft_eV": 0.2, "difference_as_percent_of_the_gap": 0.6}, "(+1/0)": {"VASP_eV": 0.53, "dft_eV": 0.52, "difference_as_percent_of_the_gap": -0.4}}, "formation_energy_from_the_elements_in_mid_gap": {"VASP_eV": 6.69, "dft_eV": 6.66, "difference_as_percent": -0.4}, "search_by_charge": {"+2": "It found no state more than 0.05 eV lower.", "+1": "It found no state more than 0.05 eV lower.", "0": "It found no state more than 0.05 eV lower."}}, "g0w0": {"method": "Our DFT code ran G₀W₀ from r²SCAN, without spin–orbit coupling, on the host's own cell, with a k-mesh of 5×5×5, and on the defect's closed shells, with the supercell's 54 sites and one k-point. A closed shell's quasiparticle gives the level with the atoms held, and our own code corrects that for the cell's size, taking its charge as a point. VASP's energy of the relaxation that follows is added where an electron leaves, and subtracted where one arrives. A level that takes several electrons at once is the mean of its steps. These levels weren't converged in the cell's size or checked against measurements, and a d or f level can depend strongly on the functional from which G₀W₀ starts.", "host's_gap_eV": 2.16, "levels": {"(+2/+1)": {"r²SCAN's_level_as_percent_of_HSE06's_gap": 10, "G₀W₀'s_level_above_its_valence_band_eV": 0.13, "as_percent_of_its_gap": 6, "steps": [{"from_charge": 2, "to_charge": 1, "G₀W₀'s_level_with_the_atoms_held_eV": 0.46, "r²SCAN's_relaxation_energy_eV": 0.16, "change_in_a_larger_supercell_eV": -0.17}]}, "(+1/0)": {"r²SCAN's_level_as_percent_of_HSE06's_gap": 27, "G₀W₀'s_level_above_its_valence_band_eV": 0.49, "as_percent_of_its_gap": 23, "steps": [{"from_charge": 0, "to_charge": 1, "G₀W₀'s_level_with_the_atoms_held_eV": 0.1, "r²SCAN's_relaxation_energy_eV": 0.18, "further_fall_to_the_orientation_as_found_eV": 0.25, "note": "That relaxation is to the final state as relaxed again from its copy nearest the initial structure. The further fall is probably an artefact of this supercell and its k-point. It enters the level as a relaxation does, since the larger supercell's change counts from the orientation as found.", "change_in_a_larger_supercell_eV": -0.03}]}}}}, "HSE06": {"method": {"name": "HSE06 supercell at one k-point, with the atoms relaxed from where r²SCAN left them after a search in PBEsol, and also from where the other hybrid did, and corrected for its size, with r²SCAN's changes of energy in a larger supercell of 128 atoms at four k-points", "program": "Our DFT code, after the semilocal runs in VASP 6.6.1, with our own scripts for the search, the relaxations and the size correction", "known_error": "As it's run here, against 9 measured levels of interstitials (all in Si or Ge), this method was 0.13 eV off on average, or 12% of the gap (28% at worst), where guessing mid-gap is 26% off. Any that it didn't find in the gap (2) count as at its edge. That missed our pass mark, since it lacked over a fifth of the levels. It gave no value for 1 more. As it's run here, against 33 measured levels of 4d and 5d metals on a site (21 in Si or Ge), this method was 0.12 eV off on average, or 10% of the gap (32% at worst), and mostly too high, where guessing mid-gap is 26% off. Any that it didn't find in the gap (6) count as at its edge. That passed our mark. The tests of the method as it's run here weren't blind: the calculation, and our rules for which values count, were refined after results on those cases had been seen, though nothing was fitted to them."}, "values": {"host_band_gap_eV": 1.96, "stable_charges": [2, 1, 0], "further_charges_may_be_stable": true, "transition_levels": [{"charges": "+2/+1", "above_valence_band_eV": 0.12, "below_conduction_band_eV": 1.84}, {"charges": "+1/0", "above_valence_band_eV": 0.38, "below_conduction_band_eV": 1.58}], "capture_of_a_carrier": {"check_of_the_relaxation_energy": {"method": "r²SCAN in VASP, on its own structures, corrected for each cell's size", "in_the_first_supercell_at_one_k_point_eV": 0.36, "in_128_atoms_with_four_k_points_eV": 0.13, "note": "If the defect's level is nearly degenerate, those four can hide a real Jahn–Teller distortion, and that cell's value may itself be too low."}, "doubt": "In r²SCAN a larger supercell with four k-points makes the relaxation energy 64% lower. If the defect's level is nearly degenerate, those four can hide a real Jahn–Teller distortion, and that cell's value may itself be too low. Neither cell's value is known to be right. This capture's own is the first cell's, so it and the distance, Huang–Rhys factor, barrier and emission that go with it can't be trusted. The zero-phonon line doesn't depend on it.", "charge_before": 1, "captures": "electron", "zero_phonon_line_eV": 1.58, "relaxation_energy_eV": 0.39, "mean_phonon_energy_meV": 41, "huang_rhys_factor": null, "classical_barrier_to_nonradiative_capture_eV": null, "emission_peak_if_radiative_eV": null, "emission_width_at_300_K_eV": null}}}, "DD-RSH-CAM": {"method": {"name": "DD-RSH-CAM supercell at one k-point, with the atoms relaxed from where r²SCAN left them after a search in PBEsol, and also from where the other hybrid did, and corrected for its size, with r²SCAN's changes of energy in a larger supercell of 128 atoms at four k-points", "program": "Our DFT code, after the semilocal runs in VASP 6.6.1, with our own scripts for the search, the relaxations and the size correction", "known_error": "As it's run here, against 9 measured levels of interstitials (all in Si or Ge), this method was 0.23 eV off on average, or 20% of the gap (54% at worst), and mostly too high, where guessing mid-gap is 26% off. Any that it didn't find in the gap (2) count as at its edge. That missed our pass mark, since it lacked over a fifth of the levels. It gave no value for 1 more. As it's run here, against 31 measured levels of 4d and 5d metals on a site (21 in Si or Ge), this method was 0.17 eV off on average, or 13% of the gap (32% at worst), and mostly too high, where guessing mid-gap is 25% off. Any that it didn't find in the gap (6) count as at its edge. That passed our mark. It gave no value for 2 more. The tests of the method as it's run here weren't blind: the calculation, and our rules for which values count, were refined after results on those cases had been seen, though nothing was fitted to them."}, "values": {"host_band_gap_eV": 1.95, "stable_charges": [2, 1, 0], "further_charges_may_be_stable": true, "transition_levels": [{"charges": "+2/+1", "above_valence_band_eV": 0.15, "below_conduction_band_eV": 1.81}, {"charges": "+1/0", "above_valence_band_eV": 0.42, "below_conduction_band_eV": 1.54}], "capture_of_a_carrier": {"check_of_the_relaxation_energy": {"method": "r²SCAN in VASP, on its own structures, corrected for each cell's size", "in_the_first_supercell_at_one_k_point_eV": 0.36, "in_128_atoms_with_four_k_points_eV": 0.13, "note": "If the defect's level is nearly degenerate, those four can hide a real Jahn–Teller distortion, and that cell's value may itself be too low."}, "doubt": "In r²SCAN a larger supercell with four k-points makes the relaxation energy 64% lower. If the defect's level is nearly degenerate, those four can hide a real Jahn–Teller distortion, and that cell's value may itself be too low. Neither cell's value is known to be right. This capture's own is the first cell's, so it and the distance, Huang–Rhys factor, barrier and emission that go with it can't be trusted. The zero-phonon line doesn't depend on it.", "charge_before": 1, "captures": "electron", "zero_phonon_line_eV": 1.54, "relaxation_energy_eV": 0.41, "mean_phonon_energy_meV": 40, "huang_rhys_factor": null, "classical_barrier_to_nonradiative_capture_eV": null, "emission_peak_if_radiative_eV": null, "emission_width_at_300_K_eV": null}}}}, "agreement": "The functionals r²SCAN, HSE06 and DD-RSH-CAM agree that this defect can turn positive (a donor level), and that it is stable at a charge of +2, +1 and 0. A level counts here however deep it is, and needn't dope the crystal. Further charges may be stable in each. Of the levels that can be compared, (+1/0) differs most: r²SCAN, HSE06 and DD-RSH-CAM put it 27%, 19% and 22% of the way up their gaps, and differ by 8% of the gap. These results aren't independent: the hybrids start from r²SCAN's structures and spins, or from each other's, and try no other charge, and r²SCAN takes HSE06's band edges.", "formation_energy_from_the_elements_in_mid_gap": {"about": "The guest comes from its element at 0 K, and any atom that it replaces returns to its own, so no compound limits their chemical potentials. The Fermi level is in the middle of HSE06's gap, and each method has its own lowest charge there. The elements have r²SCAN's structures and magnetic orders in each method, but for weak moments and moves worth under 0.05 eV, and any change that r²SCAN found in a larger supercell is added in each. Unless it's noted otherwise, the r²SCAN and rev-vdW-DF2 values are VASP's, shifted by our DFT code's difference from it on single points in r²SCAN. The HSE06 value comes from the same code and supercells as its levels, with no dispersion forces. The rev-vdW-DF2 value comes from single points in VASP on r²SCAN's structures and spins, at each charge within 0.5 eV of the lowest in r²SCAN. HSE06's and rev-vdW-DF2's formation energies haven't been checked against measurements. HSE06's value rests on elemental Pt, and a hybrid is poorly suited to a metal with partly filled d bands.", "r²SCAN": {"program": "VASP, shifted towards our DFT code", "charge": 0, "energy_eV": 6.66}, "HSE06": {"program": "our DFT code", "charge": 0, "energy_eV": 6.36, "by_charge_with_fermi_level_at_valence_band_top_eV": {"+2": 5.85, "+1": 5.97, "0": 6.36}}, "rev-vdW-DF2": {"program": "VASP, shifted towards our DFT code", "charge": 0, "energy_eV": 6.61}, "agreement": {"on_the_sign": "they agree", "spread_eV": 0.3, "spread_as_percent_of_the_mean_size": 5}}, "explaining_quantities": {"about": "These are for the first supercell, and the charges that came out stable, except those whose energy is only an estimate. Each functional relaxes from the last one's structure, and stops once it's predicted to gain under 8 meV more (16 in r²SCAN, after its first step), so distances may be a few hundredths of an Å off its own minimum, or still the last one's. One k-point can split bonds that should be equal, by as much as 6% for a soft centre in a narrow gap, and so a splitting of that size doesn't show a real distortion. A guest's move off its site may be false too. Orbitals are Kohn–Sham ones at the supercell's one k-point, which misses the band edges, and count from that functional's own valence-band top with no correction for the cell's charge, so they aren't transition levels. The nearest atoms needn't all be bonded.", "host_band_edges_on_r²SCAN's_structure_with_the_mean_potentials_aligned": {"r²SCAN": {"valence_band_top_eV": 0.0, "conduction_band_bottom_eV": 1.44}, "HSE06": {"valence_band_top_eV": -0.38, "conduction_band_bottom_eV": 1.58}}, "host_static_permittivity_in_r²SCAN_principal_values": [8.8, 8.8, 8.8], "r²SCAN": {"moments_and_shares": "within VASP's atomic spheres", "by_charge": {"+2": {"nearest_atoms_Å": {"B": [1.96, 2.13, 2.2], "P": [2.16, 2.2, 2.37]}, "largest_move_of_a_host_atom_Å": 0.48, "the_cell's_moment_μB": 0, "highest_filled_orbital": {"eV": -0.68, "percent_on_the_guest": 12}, "lowest_empty_orbital": {"eV": 0.76, "percent_on_the_guest": 18}}, "+1": {"nearest_atoms_Å": {"B": [2.0, 2.12, 2.17], "P": [2.16, 2.22, 2.36]}, "largest_move_of_a_host_atom_Å": 0.48, "the_cell's_moment_μB": 1, "moment_on_the_guest_μB": 0.1, "highest_filled_orbital": {"eV": 0.38, "percent_on_the_guest": 16}, "lowest_empty_orbital": {"eV": 0.79, "percent_on_the_guest": 19}}, "0": {"nearest_atoms_Å": {"B": [2.01, 2.12, 2.15], "P": [2.17, 2.2, 2.33]}, "largest_move_of_a_host_atom_Å": 0.47, "the_cell's_moment_μB": 0, "highest_filled_orbital": {"eV": 0.01, "percent_on_the_guest": 25}, "lowest_empty_orbital": {"eV": 1.96, "percent_on_the_guest": 8}}}}, "HSE06": {"moments_and_shares": "Hirshfeld's and Voronoi's, in our DFT code", "by_charge": {"+2": {"nearest_atoms_Å": {"B": [1.93, 2.17, 2.2], "P": [2.17, 2.19]}, "largest_move_of_a_host_atom_Å": 0.51, "the_cell's_moment_μB": 0, "highest_filled_orbital": {"eV": -0.77, "percent_on_the_guest": 4}, "lowest_empty_orbital": {"eV": 1.36, "percent_on_the_guest": 11}}, "+1": {"nearest_atoms_Å": {"B": [1.99, 2.11, 2.16], "P": [2.19, 2.23, 2.37]}, "largest_move_of_a_host_atom_Å": 0.47, "the_cell's_moment_μB": 1, "moment_on_the_guest_μB": 0.13, "highest_filled_orbital": {"eV": 0.43, "percent_on_the_guest": 10}, "lowest_empty_orbital": {"eV": 1.25, "percent_on_the_guest": 11}}, "0": {"nearest_atoms_Å": {"B": [2.01, 2.12, 2.14], "P": [2.19, 2.23, 2.34]}, "largest_move_of_a_host_atom_Å": 0.46, "the_cell's_moment_μB": 0, "highest_filled_orbital": {"eV": 0.05, "percent_on_the_guest": 14}, "lowest_empty_orbital": {"eV": 2.5, "percent_on_the_guest": 2}}}}, "DD-RSH-CAM": {"moments_and_shares": "Hirshfeld's and Voronoi's, in our DFT code", "by_charge": {"+2": {"nearest_atoms_Å": {"B": [1.95, 2.13, 2.2], "P": [2.18, 2.21, 2.39]}, "largest_move_of_a_host_atom_Å": 0.48, "the_cell's_moment_μB": 0, "highest_filled_orbital": {"eV": -0.75, "percent_on_the_guest": 5}, "lowest_empty_orbital": {"eV": 1.37, "percent_on_the_guest": 10}}, "+1": {"nearest_atoms_Å": {"B": [1.99, 2.11, 2.17], "P": [2.19, 2.23, 2.37]}, "largest_move_of_a_host_atom_Å": 0.47, "the_cell's_moment_μB": 1, "moment_on_the_guest_μB": 0.12, "highest_filled_orbital": {"eV": 0.43, "percent_on_the_guest": 9}, "lowest_empty_orbital": {"eV": 1.34, "percent_on_the_guest": 10}}, "0": {"nearest_atoms_Å": {"B": [2.01, 2.12, 2.14], "P": [2.19, 2.23, 2.34]}, "largest_move_of_a_host_atom_Å": 0.46, "the_cell's_moment_μB": 0, "highest_filled_orbital": {"eV": 0.01, "percent_on_the_guest": 13}, "lowest_empty_orbital": {"eV": 2.49, "percent_on_the_guest": 2}}}}}, "structure": {"host": {"relaxed_in": "r²SCAN", "relaxed_by": "our DFT code", "cell": {"a": 4.536}, "sites": [["B", "4a", 0, 0, 0], ["P", "4c", 0.25, 0.25, 0.25]], "starting_structure": "a measured one from the Crystallography Open Database"}, "defect_in_r²SCAN": {"supercell_vectors_Å": [[-6.804, 0.0, 6.804], [0.0, 6.804, 6.804], [-6.804, 6.804, 0.0]], "the_16_nearest_atoms_from_the_guest_by_charge_Å": {"+2": [["B", -0.89, 0.48, -1.68], ["B", 1.7, 0.66, 1.1], ["P", 0.6, 2.08, 0.06], ["B", -0.76, -1.77, 1.05], ["P", -2.12, -0.61, -0.03], ["P", 0.42, -0.49, 2.28], ["B", 1.53, -1.64, -1.26], ["P", 0.42, -0.56, -2.56], ["P", 2.74, -0.51, -0.13], ["P", 0.4, -2.83, -0.14], ["B", -0.74, 2.97, 1.05], ["B", -3.06, 0.66, 1.05], ["P", -1.86, 1.76, 2.14], ["B", -0.74, 0.65, 3.31], ["B", 1.56, 2.94, -1.31], ["P", -1.92, 1.81, -2.43]], "+1": [["B", -1.05, 0.5, -1.63], ["B", 1.68, 0.68, 1.1], ["P", 0.54, 2.09, 0.01], ["B", -0.71, -1.74, 1.09], ["P", -2.16, -0.46, -0.21], ["P", 0.4, -0.49, 2.27], ["B", 1.49, -1.59, -1.28], ["P", 0.34, -0.49, -2.55], ["P", 2.71, -0.46, -0.15], ["P", 0.38, -2.79, -0.15], ["B", -0.78, 3.0, 1.02], ["B", -3.1, 0.7, 0.99], ["P", -1.89, 1.79, 2.1], ["B", -0.77, 0.68, 3.28], ["B", 1.52, 2.97, -1.33], ["P", -1.94, 1.87, -2.46]], "0": [["B", -1.63, 1.06, -0.53], ["B", 1.07, -1.69, -0.7], ["B", 1.06, 0.7, 1.74], ["P", -0.03, -0.56, -2.09], ["P", -0.3, 2.14, 0.44], ["P", 2.24, -0.43, 0.48], ["B", -1.3, -1.5, 1.59], ["P", -2.55, -0.32, 0.48], ["P", -0.15, -2.71, 0.44], ["P", -0.15, -0.39, 2.79], ["B", 0.98, 0.76, -3.0], ["B", 0.95, 3.08, -0.68], ["P", 2.07, 1.88, -1.79], ["B", 3.25, 0.76, -0.67], ["B", -1.34, -1.54, -2.99], ["P", -2.47, 1.92, -1.9]]}}}, "notes": {"on all the methods": ["Charges from +4 to 0 were calculated, in a supercell of 54 atoms whose images lie 9.6 Å apart. There, at one mean-value k-point, away from Γ, VASP relaxed 98 defect structures with PBEsol, and then, with r²SCAN, the best at each charge that the defect held. A relaxation stops, often at its first step in the second functional, once it is predicted to gain under 4 meV more in the first or 8 meV in the second (16 after its first step), and that gain is counted. One that runs out of steps may have up to 50 meV left. The size correction (after Kumagai and Oba) uses a static permittivity of 8.8. Of the structures in PBEsol, 72 began from random places, at charges of +2, +1 and 0. An earlier best structure at each such charge was also relaxed further in PBEsol, towards a tolerance of 0.2 meV. Where PBEsol left other forms near the best there, the lowest few were relaxed in r²SCAN too. That stage, with its finds carried to nearby charges, lowered the first supercell's own state by 0.09 eV at 0.", "Only its likeliest places and some random ones were calculated, so a lower one may have been missed.", "A guest that takes a host atom's site, and leaves that atom between the others, can count as this defect too, but the search often misses such forms. The values aren't compared with those of the two as separate defects, which may cost less.", "Only the nearest neighbours are listed, so longer bonds may be left out.", "Every value leaves out spin–orbit coupling, which in r²SCAN hardly changes the host's gap. It is strong in the 5d shell of Pt, so any level or spin that involves that shell is less sure.", "The host was relaxed with its symmetry kept. On a coarser k-mesh that both codes took, VASP's gap with the supercell's PAW files differs from our DFT code's in HSE06 by −0.009 eV (−0.5%), and in DD-RSH-CAM by +0.012 eV (+0.6%).", "DD-RSH-CAM's share of exact exchange comes from the electronic permittivity in r²SCAN, and wasn't made self-consistent. Fitted to the screening in the random-phase approximation on r²SCAN's bands, its inverse range is 1.42 Å⁻¹.", "The search can still miss a lower structure. In 91 settled defects of a random sample, twelve further random starting structures at each charge that they held lowered the least energy at some Fermi level by over 0.1 eV in 11, in r²SCAN's first supercell. The median of those falls was 0.4 eV (17% of the gap), and the largest 1.9 eV. Counting unstable charges too, 27 of 424 states fell by over 0.1 eV. This record's search had one more round than was tested there, and how often that still misses a structure wasn't measured.", "At a charge of 0, the search's last stage replaced its earlier state, for a gain of under 0.5 eV. That earlier state could still be the lower in a larger supercell or a hybrid.", "To scale any error here, 0.1 eV is 5.1% of this crystal's gap in HSE06. The tests and other runs of ours that the methods' notes cite mostly used earlier builds of the programs."], "on r²SCAN": ["Aligned by the mean electrostatic potential, HSE06's valence-band top lies 0.38 eV below r²SCAN's, and its conduction-band bottom 0.14 eV above r²SCAN's, whose gap is 1.44 eV with the supercell's settings. Unless it is said below, a deep level stays put while those edges move, so its depth changes by that edge's shift.", "With r²SCAN, VASP also relaxed the states that are stable or nearly so in a larger supercell, of 128 atoms whose images lie 12.8 Å apart, and corrected them likewise. That changed their energies by +0.06 eV at +2, −0.11 eV at +1 and −0.15 eV at 0. In that cell they and the perfect crystal were last relaxed with four k-points in place of one, which by itself changed their energies by up to 0.03 eV. The results include those changes, while the structures and the relaxation that follows a capture are the first cell's. Any other charge takes the change of the nearest one that was repeated. Counting from the valence-band top, the first cell alone gave (+2/+1) at 0.36 eV; (+1/0) at 0.56 eV. A still larger cell might move (+2/+1) and the formation energy by up to as much again, either way.", "At a charge of +2, it has 3 B at 1.96 to 2.20 Å and 3 P at 2.16 to 2.37 Å. At a charge of +1, with one unpaired electron and 48% of the atoms' spin on one B, one Pt and one P, it has 3 B at 2.00 to 2.17 Å and 3 P at 2.16 to 2.36 Å. At a charge of 0, it has 3 B at 2.01 to 2.15 Å and 3 P at 2.17 to 2.33 Å.", "From its element at 0 K, whatever else that would form, it costs 0.97 eV less.", "At a charge of +1 the defect can capture an electron from the conduction-band bottom, which frees 1.43 eV. The atoms then move, by 4.8 amu^½ Å in mass-weighted distance, and give 0.36 eV to phonons. By the forces that set off that motion, the phonons' mean energy is 38 meV. Any error in HSE06's gap passes into these energies. The two charges' structures weren't found in matching places and orientations, and copies that are alike in the crystal can differ in energy in this supercell at its one k-point. So the final state was relaxed again from its copy nearest the initial structure, and ended 0.07 eV higher. The forces lead towards that copy, so the relaxation and distance above are to it. This isn't the light of a transition within Pt's own d or f shells, which wasn't calculated. In our tests of an earlier version of this method in GaN, emission peaks were 0.15 to 0.9 eV too low, or 4 to 26% of its gap. In r²SCAN a larger supercell with four k-points makes the relaxation energy 64% lower. If the defect's level is nearly degenerate, those four can hide a real Jahn–Teller distortion, and that cell's value may itself be too low. Neither cell's value is known to be right. This capture's own is the first cell's, so it and the distance, Huang–Rhys factor, barrier and emission that go with it can't be trusted. The zero-phonon line doesn't depend on it.", "Where Pt has a partly filled d or f shell, its levels are less sure, since r²SCAN misplaces such a shell. No run was made at a negative charge, since the search stops where PBEsol shows no level of the defect's own for more electrons, so such a state isn't ruled out. That near the valence-band top, and at so high a charge, (+2/+1) may not lie in the gap at all, given the error of the correction for the cell's size.", "With the Fermi level at the valence-band top, the formation energy is 8.09 eV at a charge of +3. By these runs that charge is never stable, and in a larger cell the defect may not keep it.", "The size correction reaches 1.6 eV in the first supercell, so the energy at a charge of +2 is less sure. The level (+2/+1) lies inside r²SCAN's own valence band, and would leave the gap if it moved with that edge to HSE06's.", "The chemical potentials rest on energies at 0 K in r²SCAN, by our DFT code, of the elements, the host and any competing phases, each relaxed within its symmetry and searched for lower magnetic states in small cells. Those phases were picked from lists of known and predicted crystals by earlier calculations and learned potentials' estimates, so one may have been missed. Unmeasured cells that seem to be only the host with a little of the guest weren't counted."], "on HSE06": ["Our DFT code then relaxed the perfect cell and five of the defect's structures in HSE06, on the same lattice. The perfect cell's atoms hardly moved. The valence-band top is the perfect cell's highest level, moved by HSE06's step from its k-point to the true top, and the gap of 2.0 eV is HSE06's by our DFT code.", "At each structure's end our DFT code searched for a lower electronic state, with the net spin free. The atoms were held in that search, so it can miss a state that is lower only once they have moved. For the states that count it found none more than 0.03 eV lower.", "At a charge of +2 the defect was also relaxed from the structure and spin that it has in DD-RSH-CAM, which gave no clearly lower state that it holds tightly.", "With r²SCAN, VASP also relaxed the states that are stable or nearly so in a larger supercell, of 128 atoms whose images lie 12.8 Å apart, and corrected them likewise. That changed their energies by +0.06 eV at +2, −0.11 eV at +1 and −0.15 eV at 0. In that cell they and the perfect crystal were last relaxed with four k-points in place of one, which by itself changed their energies by up to 0.03 eV. HSE06 wasn't run in that cell, and its energies at those charges are given the same changes. A still larger cell might move a level by up to as much again, either way. Any other charge takes the change of the nearest one that was repeated.", "As the Fermi level rises through the gap, the defect's charge goes from +2 to +1, then 0. (+2/+1) lies 0.12 eV above the valence-band top and 1.84 eV below the conduction-band bottom. (+1/0) lies 0.38 eV above the valence-band top and 1.58 eV below the conduction-band bottom. No negative state was found to be stable in the gap.", "Counting from the valence-band top, the study from r²SCAN's energies, in the same gap, has (+2/+1) at 0.19 eV; (+1/0) at 0.53 eV.", "At a charge of +2, it has 3 B at 1.93 to 2.20 Å and 2 P at 2.18 Å. At a charge of +1, with one unpaired electron and 40% of the atoms' spin on one P, one Pt and one B, it has 3 B at 1.99 to 2.16 Å and 3 P at 2.19 to 2.37 Å. At a charge of 0, it has 3 B at 2.01 to 2.14 Å and 3 P at 2.19 to 2.34 Å.", "The defect's own relaxation in HSE06 gained 0.01 eV at +3, 0.06 eV at +2, 0.01 eV at +1 and 0.01 eV at 0.", "At a charge of +1 the defect can capture an electron from the conduction-band bottom, which frees 1.58 eV. The atoms then move, by 4.9 amu^½ Å in mass-weighted distance, and give 0.39 eV to phonons. By the forces that set off that motion, the phonons' mean energy is 41 meV. Any error in HSE06's gap passes into these energies. The two charges' structures weren't found in matching places and orientations, and copies that are alike in the crystal can differ in energy in this supercell at its one k-point. So the final state was relaxed again from its copy nearest the initial structure, and ended 0.07 eV higher. The forces lead towards that copy, so the relaxation and distance above are to it. This isn't the light of a transition within Pt's own d or f shells, which wasn't calculated. This hybrid's light, as it's calculated here, wasn't checked against measurement. In r²SCAN a larger supercell with four k-points makes the relaxation energy 64% lower. If the defect's level is nearly degenerate, those four can hide a real Jahn–Teller distortion, and that cell's value may itself be too low. Neither cell's value is known to be right. This capture's own is the first cell's, so it and the distance, Huang–Rhys factor, barrier and emission that go with it can't be trusted. The zero-phonon line doesn't depend on it.", "Where Pt has a partly filled d or f shell, its levels are less sure, since its starting structures and spins come from semilocal functionals, and a hybrid too can misplace such a shell. No run was made at a negative charge, since the search stops where PBEsol shows no level of the defect's own for more electrons, so such a state isn't ruled out. That near the valence-band top, and at so high a charge, (+2/+1) may not lie in the gap at all, given the error of the correction for the cell's size."], "on DD-RSH-CAM": ["Our DFT code then relaxed the perfect cell and five of the defect's structures in DD-RSH-CAM, on the same lattice. The perfect cell's atoms hardly moved. The valence-band top is the perfect cell's highest level, moved by DD-RSH-CAM's step from its k-point to the true top, and the gap of 2.0 eV is DD-RSH-CAM's by our DFT code. DD-RSH-CAM's share of exact exchange falls from 100% at short range to 11% at long range, which is the inverse of the crystal's electronic permittivity, and is half way between at 0.3 Å.", "At each structure's end our DFT code searched for a lower electronic state, with the net spin free. The atoms were held in that search, so it can miss a state that is lower only once they have moved. For the states that count it found none more than 0.03 eV lower.", "At a charge of +2 the defect was also relaxed from the structure and spin that it has in HSE06, which gave no clearly lower state that it holds tightly.", "With r²SCAN, VASP also relaxed the states that are stable or nearly so in a larger supercell, of 128 atoms whose images lie 12.8 Å apart, and corrected them likewise. That changed their energies by +0.06 eV at +2, −0.11 eV at +1 and −0.15 eV at 0. In that cell they and the perfect crystal were last relaxed with four k-points in place of one, which by itself changed their energies by up to 0.03 eV. DD-RSH-CAM wasn't run in that cell, and its energies at those charges are given the same changes. A still larger cell might move a level by up to as much again, either way. Any other charge takes the change of the nearest one that was repeated.", "As the Fermi level rises through the gap, the defect's charge goes from +2 to +1, then 0. (+2/+1) lies 0.15 eV above the valence-band top and 1.81 eV below the conduction-band bottom. (+1/0) lies 0.42 eV above the valence-band top and 1.54 eV below the conduction-band bottom. No negative state was found to be stable in the gap.", "Counting from the valence-band top, the study from r²SCAN's energies, in HSE06's gap of 2.0 eV, has (+2/+1) at 0.19 eV; (+1/0) at 0.53 eV. That puts (+2/+1) 1.77 eV and (+1/0) 1.43 eV below HSE06's conduction-band bottom.", "At a charge of +2, it has 3 B at 1.95 to 2.20 Å and 2 P at 2.18 to 2.21 Å. At a charge of +1, with one unpaired electron and 39% of the atoms' spin on one P, one B and one Pt, it has 3 B at 1.99 to 2.17 Å and 3 P at 2.19 to 2.37 Å. At a charge of 0, it has 3 B at 2.01 to 2.14 Å and 3 P at 2.19 to 2.34 Å.", "The defect's own relaxation in DD-RSH-CAM gained 0.01 eV at +3, 0.03 eV at +2, 0.01 eV at +1 and 0.01 eV at 0.", "At a charge of +1 the defect can capture an electron from the conduction-band bottom, which frees 1.54 eV. The atoms then move, by 4.9 amu^½ Å in mass-weighted distance, and give 0.41 eV to phonons. By the forces that set off that motion, the phonons' mean energy is 40 meV. Any error in DD-RSH-CAM's gap passes into these energies. The two charges' structures weren't found in matching places and orientations, and copies that are alike in the crystal can differ in energy in this supercell at its one k-point. So the final state was relaxed again from its copy nearest the initial structure, and ended 0.06 eV higher. The forces lead towards that copy, so the relaxation and distance above are to it. This isn't the light of a transition within Pt's own d or f shells, which wasn't calculated. This hybrid's light, as it's calculated here, wasn't checked against measurement. In r²SCAN a larger supercell with four k-points makes the relaxation energy 64% lower. If the defect's level is nearly degenerate, those four can hide a real Jahn–Teller distortion, and that cell's value may itself be too low. Neither cell's value is known to be right. This capture's own is the first cell's, so it and the distance, Huang–Rhys factor, barrier and emission that go with it can't be trusted. The zero-phonon line doesn't depend on it.", "Where Pt has a partly filled d or f shell, its levels are less sure, since its starting structures and spins come from semilocal functionals, and a hybrid too can misplace such a shell. No run was made at a negative charge, since the search stops where PBEsol shows no level of the defect's own for more electrons, so such a state isn't ruled out. That near the valence-band top, and at so high a charge, (+2/+1) may not lie in the gap at all, given the error of the correction for the cell's size."]}, "run_times": ["HSE06 single point, with a search for lower states, in our DFT code, 2 runs (54 to 55 atoms): 46 to 204 s each on 8 vCPUs (AMD EPYC, Intel Xeon).", "HSE06 relaxation, with a search for lower states, in our DFT code, 7 runs (54 to 55 atoms): 23 to 267 s each on 8 vCPUs (AMD EPYC, Intel Xeon).", "HSE06 band edges of the host in our DFT code (2 atoms): 7 s on 16 vCPUs (AMD EPYC).", "DD-RSH-CAM single point, with a search for lower states, in our DFT code, 2 runs (54 to 55 atoms): 89 to 90 s each on 8 vCPUs (AMD EPYC, Intel Xeon).", "DD-RSH-CAM relaxation, with a search for lower states, in our DFT code, 7 runs (54 to 55 atoms): 27 to 260 s each on 8 vCPUs (AMD EPYC, Intel Xeon).", "DD-RSH-CAM band edges of the host in our DFT code (2 atoms): 8 s on 16 vCPUs (AMD EPYC).", "HSE06 single point of a reference in our DFT code (1 atoms): 9 s on 8 vCPUs (AMD EPYC).", "r²SCAN single point, with a search for lower states, in our DFT code, 4 runs (54 to 55 atoms): 41 to 128 s each on 8 vCPUs (AMD EPYC, Intel Xeon).", "r²SCAN single point of a reference in our DFT code (1 atoms): 3 s on 8 vCPUs (AMD EPYC).", "G₀W₀ of the host in our DFT code (2 atoms): 7 s on 16 vCPUs (AMD EPYC).", "G₀W₀ of a doped supercell in our DFT code, 2 runs (55 atoms): 18 to 20 s each on 16 vCPUs (AMD EPYC)."]}